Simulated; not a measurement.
{"formula": "TiAsS4", "space_group": "P2/m", "property": "relaxed structure and formation energy", "method": {"name": "r²SCAN+rVV10", "program": "dft", "known_error": "On layered crystals in our tests, it missed measured formation enthalpies by 0.08 eV per atom and volumes by 1.9% on average. Its competing phases and elements may have used any of our builds. Put on one zero, their energies agreed within 0.13 meV per atom in nine of ten, but about one magnetic run in fifty ended in another state."}, "notes": ["A learned potential took the relaxation's first steps, and DFT finished it. No distortion of lower symmetry was looked for, except any that an order of spins or orbitals brings, so the crystal may be unstable against one.", "The hull is built from a list of measured and predicted phases of these elements, in the same method. Most of those were relaxed by a learned potential and then loosely by DFT, which in a few left the potential's cell as it was.", "In our tests the cohesive energies of 22 transition metals missed by 0.4 eV per atom on average, and a compound carries its elements' errors in proportion.", "The states at the Fermi level are averaged over about 0.1 eV.", "A label such as S1 counts that element's sites, in the structure's order.", "Our list of phases has no other structure of this formula, so none was compared."], "structure": {"cell": {"a": 6.107, "b": 3.408, "c": 5.795, "beta": 90.48}, "sites": [["Ti", "1a", 0, 0, 0], ["As", "1e", 0.5, 0.5, 0], ["S", "2m", 0.3285, 0, 0.2403], ["S", "2n", 0.1679, 0.5, 0.7621]], "relaxed_in": "r²SCAN+rVV10", "before_relaxation": {"source": "a calculated one from the Alexandria database", "space_group": "P2/m", "cell": {"a": 6.17, "b": 3.416, "c": 6.585, "beta": 90.47}, "sites": [["Ti", "1a", 0, 0, 0], ["As", "1e", 0.5, 0.5, 0], ["S", "2m", 0.3256, 0, 0.2134], ["S", "2n", 0.1676, 0.5, 0.789]]}}, "values": {"formation_energy_eV_per_atom": -0.738, "energy_above_hull_meV_per_atom": 99, "cohesive_energy_eV_per_atom": 4.12, "band_gap_eV": 0.0, "states_at_fermi_level_per_eV_per_atom": 0.35, "unenhanced_sommerfeld_coefficient_mJ_per_K2_per_mol_of_atoms": 0.82, "density_g_per_cm3": 3.46, "volume_Å3_per_atom": 20.1, "magnetic_order": "none", "dimensions_of_bonding": 2, "is_polar": false, "nearest_neighbours_Å": {"Ti–S": 2.42, "As–S": 2.44}, "neighbours": {"Ti": "6 S (4 at 2.42 and 2 at 2.43 Å) [TiS₆ octahedron]", "As": "6 S at 2.44 Å [AsS₆ octahedron]", "S1": "1 Ti at 2.43 Å and 2 As at 2.44 Å", "S2": "2 Ti at 2.42 Å and 1 As at 2.44 Å"}, "shortest_distances_of_other_pairs_Å": {"Ti–Ti": 3.41}, "lowest_mixture_of_other_formulas": [{"formula": "As2S3", "space_group": "P2_1/c", "share_of_atoms": 0.417, "formation_energy_eV_per_atom": -0.172, "structure_is_from": "the Materials Project"}, {"formula": "TiS3", "space_group": "P2_1/m", "share_of_atoms": 0.333, "formation_energy_eV_per_atom": -1.161, "structure_is_from": "the Materials Project"}, {"formula": "TiS2", "space_group": "P-3m1", "share_of_atoms": 0.25, "formation_energy_eV_per_atom": -1.515, "structure_is_from": "the Materials Project"}], "energy_above_that_mixture_meV_per_atom": 99}, "notes_on_the_results": {"notes": ["Through its 6 S, Ti shares edges with 2 Ti and 4 As. Through its 6 S, As shares edges with 4 Ti and 2 As.", "The strongest bonds, judged by their lengths, form layers, and the shortest contact between those is S–S at 3.61 Å.", "The formation energy is relative to ω-Ti (lower in r²SCAN+rVV10 than its usual form), grey As and orthorhombic S₈.", "No lower state came from starting with parallel or opposed spins."]}, "run_times": {"relaxation_and_ground_state": ["The learned potential PET-MAD, first guess at the structure, which DFT may not use (6 atoms): 18 s on 4 vCPUs (AMD EPYC).", "r²SCAN+rVV10 single point, 7 runs (6 atoms): from 9 s (294 k-points, light settings) to 16 s (240 k-points, spin-polarised, light settings) on 4 vCPUs (AMD EPYC), summing to 83 s.", "r²SCAN+rVV10 single point, 4 runs (12 atoms, spin-polarised, light settings): from 6 s (147 k-points) to 8 s (140 k-points) on 16 vCPUs (AMD EPYC), summing to 26 s.", "r²SCAN+rVV10 relaxation, 2 runs (6 atoms): 11 s (288 k-points, 8 steps) and 21 s (720 k-points, 7 steps) on 16 vCPUs (AMD EPYC).", "r²SCAN+rVV10 single point with band energies (6 atoms, 360 k-points, bands at 486 k-points): 8 s on 16 vCPUs (AMD EPYC).", "Together these used 24 vCPU-minutes."]}}